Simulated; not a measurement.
{"subject": "A step of wet etching: the Si–F bond of Si(OSiH₃)₃–F, attacked in water by water, with 3 further water molecules", "context": "The cluster is a free molecule that stands for one site of fluorinated SiO₂, with no lattice to hold it. The etchant is met in rinses and every aqueous bath. Clusters and etchants are crossed systematically, so this needn't be a workable etch, and one step's rate isn't a film's etch rate.", "cluster_smiles": "[SiH3]O[Si:1](O[SiH3])(O[SiH3])[F:2]", "etchant_smiles": "[OH2:3]", "numbered_atoms": "1 is the centre, 2 leaves it, and 3 or an atom like it attacks. Protons on N, O, S and halogens are free to move, so the names are of the starting forms.", "total_charge": 0, "method": {"search": "A learned potential (OrbMol-v2), with a correction for the solvent that we fitted to DFT, searched at random for the complexes, intermediates and saddles, with protons passing directly or by way of the other molecules. It kept only paths on which the named etchant breaks the named bond, though a water may bind the centre too, and which leave the cluster's other bonds whole. So an attack by another of the molecules, on another bond or on a capping group may be faster. Most of that search ran on a quicker network that we taught to copy the potential, which then refined the lowest. All structures are closed shells, so no path by way of radicals, or of the solid's own electrons and holes, was searched.", "structures_and_vibrations": "B3LYP-D4 in PySCF, in a C-PCM continuum of water with SMD's radii (but at least 2 Å for metals), then converged the lowest candidates, followed each saddle downhill to both its ends by relaxations in short steps, and gave the vibrations, by differences of its forces. Its basis is def2-SVP on H to F, and def2-TZVP on heavier atoms without the main groups' f functions, with diffuse functions on N, chalcogens and halogens. Every structure, vibration and energy here is from DFT or beyond. ", "energies": "Final energies are single points by PySCF, in the def2-TZVPD basis with density fitting, in SMD's continuum of water at 25 °C, with SMD18's radii for Br and I and at least 2 Å for each metal. Elements past Kr have def2's scalar-relativistic core potentials, and there is no other relativity, no spin–orbit coupling and no counterpoise correction. The second continuum is C-PCM, with 1.2 times the van der Waals radii (1.32 Å for H, and at least 2.4 Å for metals) and no surface tensions. The values in a vacuum are on the same structures. There most ions with two or more negative charges don't bind their last electrons, which only the basis holds in. CCSD(T) is a composite estimate of its basis limit in a vacuum, with ωB97M-V's solvation energy added: Hartree–Fock in quadruple zeta, MP2's correlation extrapolated from triple and quadruple zeta (both by PySCF), and Psi4's DLPNO-CCSD(T) less its local MP2 in triple zeta, with its normal cut-offs, but for a tight one on pairs and looser ones on triples. The bases are jun-cc-pV(n+d)Z for H, B to F and Al to Cl, cc-pwCVnZ for the d block, and aug-cc-pwCVnZ less its highest diffuse shell for the heavier p block, with core potentials from Cu on. The d block's outer cores and the heavier p block's d shells are correlated, and other cores are frozen. On 14 small reactions of ours, the local approximation was 0.014 eV (0.6% of their mean size) from canonical CCSD(T) on average, and at most 0.04 eV (3%), and bound every complex a little too weakly.", "charges_and_bond_orders": "Charges, Wiberg's bond orders (both in intrinsic atomic orbitals) and frontier levels are ωB97M-V's in SMD. Atoms are numbered by their lines in that point's own structure, and angles are in degrees.", "free_energies": "A free energy adds to each method's energy the zero-point and thermal terms of a rigid rotor and harmonic oscillator, with Grimme's free-rotor entropy for soft modes, at 1 mol/L. Each state is the lowest arrangement that was found for it, with no symmetry number or entropy of conformers, so values are for one bond. Changes of conformer and of hydrogen bonds, the moves of protons away from an intermediate's centre or within the reactants' and products' complexes, and a metal's uptake of water are all taken to be fast.", "barriers_and_rates": "The barrier is the largest rise in free energy along the path, from the separate reactants, their complex, or any intermediate that is reached before that rise's top. B3LYP-D4, with estimated thermal terms, judges which minima off the path are so reached. But where such a minimum seemed deep enough to raise the barrier, and its way in lay within about 30 kJ/mol of that top, ωB97M-V at 25 °C settles it for all methods. Every method's barrier is along the path that is lowest by ωB97M-V, which needn't be its own lowest. Rates are Eyring's, with no tunnelling or recrossing. The continuum is that of pure water at 25 °C at every temperature, which is a rough stand-in for a hot or concentrated bath, and its own entropy is counted in the energy. Bringing molecules together costs a gas's entropy here, so a barrier from the separate reactants probably grows too fast with temperature, by roughly 15 kJ/mol in 100 K, and these rates give no reliable activation energy."}, "known_errors": "These calculations missed their check against measurements, in every method. On 31 measured rates of molecules in water, ωB97M-V's barriers are 13 kJ/mol (17%) off on average, which is over a hundredfold in rate. It orders 49 of 53 clearly different pairs of molecules' rates rightly, but its differences are about as far off as the measured ones are large. Against 19 etch rates of Si, Ge and their compounds, each taken as one site's barrier, it's 27 kJ/mol (30%) off, and orders only 16 of 21 clear pairs rightly, so it doesn't predict selectivities. Its 22 activation energies are 30 kJ/mol (51%) too low on average. No molecule tested an oxidation, fluoride's attack on Si, or any bond of Si or Ge but Si–O, and nothing tested HfO₂, ZrO₂, a low-k film or any III–V compound but AlN. In our own tests, three new searches in place of the one, with an earlier and less thorough way of following them up, moved 102 barriers by 4 kJ/mol (6%) on average, 13 of them by over 10, and by at most 26. Converging and vibrating the structures again in a triple-zeta basis on every atom moved 21 smaller cases' barriers by 1.2 kJ/mol (1.4%) on average, and by at most 4. The forces leave out the grid's response. Adding it, on a finer grid, moved 34 structures' free energies by 0.3 kJ/mol on average (0.4% of a typical barrier), and by at most 3.", "separate_reactants": {"about": "The zero of every level is the cluster alone at 1 mol/L, and the etchant together with its waters at 13.8 mol/L, which is pure water's 55.3 shared among such clusters, each in the continuum.", "cluster": {"centre": "Si2", "centre's_charge": 2.02, "centre's_neighbours": [{"atoms": "Si2–F1", "group": "F, which leaves", "length_ang": 1.605, "bond_order": 0.63, "charge": -0.58, "hydrogen_bonds_accepted": 0}, {"atoms": "Si2–O3", "group": "O(Si)", "length_ang": 1.606, "bond_order": 0.75, "charge": -1.02, "hydrogen_bonds_accepted": 0, "angle_from_the_leaving_atom": 107}, {"atoms": "Si2–O5", "group": "O(Si)", "length_ang": 1.606, "bond_order": 0.75, "charge": -1.02, "hydrogen_bonds_accepted": 0, "angle_from_the_leaving_atom": 107}, {"atoms": "Si2–O7", "group": "O(Si)", "length_ang": 1.605, "bond_order": 0.75, "charge": -1.02, "hydrogen_bonds_accepted": 0, "angle_from_the_leaving_atom": 107}], "highest_filled_eV": -11.24, "lowest_empty_eV": 0.705}, "etchant_with_its_waters": {"molecules": "4 H₂O", "highest_filled_eV": -11.552}}, "mechanism": "associative: the centre takes a new group, and the bond breaks afterwards", "lowest_path_found": [{"point": "the reactants' complex", "molecules": "Si₄H₉O₃F + 4 H₂O", "free_energy_at_25_C_kJ_per_mol": {"ωB97M-V": 21.4, "PBE0-D3(BJ)": 23.2, "r²SCAN-D4": 20.3, "LC-ωPBE-D3(BJ)": 22.2, "CCSD(T)": 27.8, "ωB97M-V in C-PCM": 26.6}, "energy_without_thermal_terms_by_ωB97M-V_kJ_per_mol": -32.6, "centre": "Si3", "centre's_charge": 2.0, "centre's_neighbours": [{"atoms": "Si3–F8", "group": "F, which leaves", "length_ang": 1.611, "bond_order": 0.62, "charge": -0.58, "hydrogen_bonds_accepted": 0}, {"atoms": "Si3–O2", "group": "O(Si)", "length_ang": 1.608, "bond_order": 0.75, "charge": -1.01, "hydrogen_bonds_accepted": 0, "angle_from_the_leaving_atom": 107}, {"atoms": "Si3–O4", "group": "O(Si)", "length_ang": 1.606, "bond_order": 0.75, "charge": -1.01, "hydrogen_bonds_accepted": 0, "angle_from_the_leaving_atom": 106}, {"atoms": "Si3–O6", "group": "O(Si)", "length_ang": 1.606, "bond_order": 0.75, "charge": -1.01, "hydrogen_bonds_accepted": 0, "angle_from_the_leaving_atom": 105}]}, {"point": "saddle 1", "what": "Between the two ends of its descents, Si3–O12 forms.", "unstable_mode_per_cm": "121i", "that_mode_mostly_changes": ["Si3–O12"], "free_energy_at_25_C_kJ_per_mol": {"ωB97M-V": 44.7, "PBE0-D3(BJ)": 50.9, "r²SCAN-D4": 45.2, "LC-ωPBE-D3(BJ)": 48.0, "CCSD(T)": 54.8, "ωB97M-V in C-PCM": 48.1}, "energy_without_thermal_terms_by_ωB97M-V_kJ_per_mol": -10.7, "centre": "Si3", "centre's_charge": 1.95, "centre's_neighbours": [{"atoms": "Si3–F8", "group": "F, which leaves", "length_ang": 1.652, "bond_order": 0.56, "charge": -0.6, "hydrogen_bonds_accepted": 0}, {"atoms": "Si3–O2", "group": "O(Si)", "length_ang": 1.619, "bond_order": 0.74, "charge": -1.01, "hydrogen_bonds_accepted": 0, "angle_from_the_leaving_atom": 99}, {"atoms": "Si3–O4", "group": "O(Si)", "length_ang": 1.621, "bond_order": 0.74, "charge": -1.01, "hydrogen_bonds_accepted": 0, "angle_from_the_leaving_atom": 100}, {"atoms": "Si3–O6", "group": "O(Si)", "length_ang": 1.633, "bond_order": 0.71, "charge": -1.0, "hydrogen_bonds_accepted": 1, "angle_from_the_leaving_atom": 98}, {"atoms": "Si3–O12", "group": "OH₂", "length_ang": 2.315, "bond_order": 0.19, "charge": -0.74, "hydrogen_bonds_accepted": 0, "angle_from_the_leaving_atom": 179}]}, {"point": "intermediate 1", "what": "an adduct", "molecules": "Si₄H₁₁O₄F + 3 H₂O", "free_energy_at_25_C_kJ_per_mol": {"ωB97M-V": 39.8, "PBE0-D3(BJ)": 45.2, "r²SCAN-D4": 36.0, "LC-ωPBE-D3(BJ)": 43.0, "CCSD(T)": 50.1, "ωB97M-V in C-PCM": 47.8}, "energy_without_thermal_terms_by_ωB97M-V_kJ_per_mol": -26.8, "centre": "Si3", "centre's_charge": 1.91, "centre's_neighbours": [{"atoms": "Si3–F8", "group": "F, which leaves", "length_ang": 1.728, "bond_order": 0.48, "charge": -0.61, "hydrogen_bonds_accepted": 0}, {"atoms": "Si3–O2", "group": "O(Si)", "length_ang": 1.67, "bond_order": 0.67, "charge": -1.0, "hydrogen_bonds_accepted": 1, "angle_from_the_leaving_atom": 91}, {"atoms": "Si3–O4", "group": "O(Si)", "length_ang": 1.649, "bond_order": 0.7, "charge": -1.02, "hydrogen_bonds_accepted": 0, "angle_from_the_leaving_atom": 92}, {"atoms": "Si3–O6", "group": "O(Si)", "length_ang": 1.65, "bond_order": 0.7, "charge": -1.02, "hydrogen_bonds_accepted": 0, "angle_from_the_leaving_atom": 92}, {"atoms": "Si3–O10", "group": "OH₂", "length_ang": 1.859, "bond_order": 0.42, "charge": -0.71, "hydrogen_bonds_accepted": 0, "angle_from_the_leaving_atom": 178}]}, {"point": "saddle 2", "what": "Between the two ends of its descents, H22 moves from O10 to O6, H25 moves from O11 to O10 and H27 moves from O9 to O11.", "unstable_mode_per_cm": "618i", "that_mode_mostly_changes": ["O11–H25", "O10–H25"], "free_energy_at_25_C_kJ_per_mol": {"ωB97M-V": 58.5, "PBE0-D3(BJ)": 57.0, "r²SCAN-D4": 44.8, "LC-ωPBE-D3(BJ)": 56.3, "CCSD(T)": 74.9, "ωB97M-V in C-PCM": 69.8}, "energy_without_thermal_terms_by_ωB97M-V_kJ_per_mol": 7.9, "centre": "Si3", "centre's_charge": 1.89, "centre's_neighbours": [{"atoms": "Si3–F8", "group": "F, which leaves", "length_ang": 1.755, "bond_order": 0.46, "charge": -0.63, "hydrogen_bonds_accepted": 0}, {"atoms": "Si3–O2", "group": "O(Si)", "length_ang": 1.668, "bond_order": 0.67, "charge": -1.02, "hydrogen_bonds_accepted": 0, "angle_from_the_leaving_atom": 90}, {"atoms": "Si3–O4", "group": "O(Si)", "length_ang": 1.672, "bond_order": 0.66, "charge": -1.01, "hydrogen_bonds_accepted": 0, "angle_from_the_leaving_atom": 89}, {"atoms": "Si3–O6", "group": "O(Si)", "length_ang": 1.77, "bond_order": 0.52, "charge": -0.99, "hydrogen_bonds_accepted": 1, "angle_from_the_leaving_atom": 179}, {"atoms": "Si3–O9", "group": "OH", "length_ang": 1.682, "bond_order": 0.68, "charge": -0.87, "hydrogen_bonds_accepted": 1, "angle_from_the_leaving_atom": 90}], "other_changing_bonds": [{"atoms": "O6–H22", "length_ang": 1.558, "bond_order": 0.16}, {"atoms": "O9–H27", "length_ang": 1.567, "bond_order": 0.16}, {"atoms": "O10–H22", "length_ang": 1.023, "bond_order": 0.67}, {"atoms": "O10–H25", "length_ang": 1.208, "bond_order": 0.42}, {"atoms": "O11–H25", "length_ang": 1.211, "bond_order": 0.42}, {"atoms": "O11–H27", "length_ang": 1.021, "bond_order": 0.67}], "other_imaginary_modes_counted_as_real_per_cm": ["56i"]}, {"point": "intermediate 2", "what": "an adduct", "molecules": "Si₄H₁₁O₄F + 3 H₂O", "free_energy_at_25_C_kJ_per_mol": {"ωB97M-V": 49.8, "PBE0-D3(BJ)": 50.8, "r²SCAN-D4": 46.5, "LC-ωPBE-D3(BJ)": 47.7, "CCSD(T)": 62.0, "ωB97M-V in C-PCM": 54.1}, "energy_without_thermal_terms_by_ωB97M-V_kJ_per_mol": -9.1, "centre": "Si3", "centre's_charge": 1.93, "centre's_neighbours": [{"atoms": "Si3–F8", "group": "F, which leaves", "length_ang": 1.688, "bond_order": 0.53, "charge": -0.63, "hydrogen_bonds_accepted": 0}, {"atoms": "Si3–O2", "group": "O(Si)", "length_ang": 1.641, "bond_order": 0.71, "charge": -1.01, "hydrogen_bonds_accepted": 0, "angle_from_the_leaving_atom": 94}, {"atoms": "Si3–O4", "group": "O(Si)", "length_ang": 1.651, "bond_order": 0.67, "charge": -1.01, "hydrogen_bonds_accepted": 0, "angle_from_the_leaving_atom": 94}, {"atoms": "Si3–O6", "group": "OH(Si)", "length_ang": 1.94, "bond_order": 0.35, "charge": -0.85, "hydrogen_bonds_accepted": 0, "angle_from_the_leaving_atom": 176}, {"atoms": "Si3–O9", "group": "OH", "length_ang": 1.665, "bond_order": 0.71, "charge": -0.87, "hydrogen_bonds_accepted": 1, "angle_from_the_leaving_atom": 94}]}, {"point": "saddle 3", "what": "Between the two ends of its descents, H28 moves from O6 to O12.", "unstable_mode_per_cm": "463i", "that_mode_mostly_changes": ["O6–H28", "O12–H28"], "free_energy_at_25_C_kJ_per_mol": {"ωB97M-V": 55.4, "PBE0-D3(BJ)": 52.5, "r²SCAN-D4": 45.1, "LC-ωPBE-D3(BJ)": 50.9, "CCSD(T)": 71.1, "ωB97M-V in C-PCM": 63.5}, "energy_without_thermal_terms_by_ωB97M-V_kJ_per_mol": -3.4, "note": "By ωB97M-V, with the thermal terms, it lies under a neighbouring minimum, and so is no barrier from that side.", "centre": "Si3", "centre's_charge": 1.91, "centre's_neighbours": [{"atoms": "Si3–F8", "group": "F, which leaves", "length_ang": 1.711, "bond_order": 0.5, "charge": -0.64, "hydrogen_bonds_accepted": 0}, {"atoms": "Si3–O2", "group": "O(Si)", "length_ang": 1.655, "bond_order": 0.69, "charge": -1.02, "hydrogen_bonds_accepted": 0, "angle_from_the_leaving_atom": 92}, {"atoms": "Si3–O4", "group": "O(Si)", "length_ang": 1.662, "bond_order": 0.66, "charge": -1.01, "hydrogen_bonds_accepted": 0, "angle_from_the_leaving_atom": 92}, {"atoms": "Si3–O6", "group": "O(Si)", "length_ang": 1.846, "bond_order": 0.43, "charge": -0.92, "hydrogen_bonds_accepted": 1, "angle_from_the_leaving_atom": 177}, {"atoms": "Si3–O9", "group": "OH", "length_ang": 1.676, "bond_order": 0.69, "charge": -0.87, "hydrogen_bonds_accepted": 1, "angle_from_the_leaving_atom": 91}], "other_changing_bonds": [{"atoms": "O6–H28", "length_ang": 1.24, "bond_order": 0.38}, {"atoms": "O12–H28", "length_ang": 1.176, "bond_order": 0.45}]}, {"point": "intermediate 3", "what": "an adduct", "molecules": "Si₄H₁₀O₄F⁻ + H₃O⁺ + 2 H₂O", "free_energy_at_25_C_kJ_per_mol": {"ωB97M-V": 61.0, "PBE0-D3(BJ)": 59.3, "r²SCAN-D4": 50.5, "LC-ωPBE-D3(BJ)": 60.0, "CCSD(T)": 74.9, "ωB97M-V in C-PCM": 72.1}, "energy_without_thermal_terms_by_ωB97M-V_kJ_per_mol": -11.0, "centre": "Si3", "centre's_charge": 1.9, "centre's_neighbours": [{"atoms": "Si3–F8", "group": "F, which leaves", "length_ang": 1.755, "bond_order": 0.46, "charge": -0.63, "hydrogen_bonds_accepted": 0}, {"atoms": "Si3–O2", "group": "O(Si)", "length_ang": 1.767, "bond_order": 0.52, "charge": -0.98, "hydrogen_bonds_accepted": 1, "angle_from_the_leaving_atom": 178}, {"atoms": "Si3–O4", "group": "O(Si)", "length_ang": 1.667, "bond_order": 0.66, "charge": -1.01, "hydrogen_bonds_accepted": 0, "angle_from_the_leaving_atom": 90}, {"atoms": "Si3–O6", "group": "O(Si)", "length_ang": 1.683, "bond_order": 0.65, "charge": -1.0, "hydrogen_bonds_accepted": 1, "angle_from_the_leaving_atom": 89}, {"atoms": "Si3–O12", "group": "OH", "length_ang": 1.681, "bond_order": 0.69, "charge": -0.87, "hydrogen_bonds_accepted": 1, "angle_from_the_leaving_atom": 89}]}, {"point": "saddle 4", "what": "Between the two ends of its descents, Si3–F8 breaks, H26 moves from O11 to F8 and H29 moves from O12 to O11.", "unstable_mode_per_cm": "202i", "that_mode_mostly_changes": ["O12–H29", "O11–H29"], "free_energy_at_25_C_kJ_per_mol": {"ωB97M-V": 66.2, "PBE0-D3(BJ)": 65.5, "r²SCAN-D4": 54.8, "LC-ωPBE-D3(BJ)": 64.5, "CCSD(T)": 85.2, "ωB97M-V in C-PCM": 85.1}, "energy_without_thermal_terms_by_ωB97M-V_kJ_per_mol": 5.8, "centre": "Si3", "centre's_charge": 1.89, "centre's_neighbours": [{"atoms": "Si3–F8", "group": "F, which leaves", "length_ang": 1.906, "bond_order": 0.35, "charge": -0.6, "hydrogen_bonds_accepted": 1}, {"atoms": "Si3–O2", "group": "O(Si)", "length_ang": 1.66, "bond_order": 0.67, "charge": -1.01, "hydrogen_bonds_accepted": 0, "angle_from_the_leaving_atom": 86}, {"atoms": "Si3–O4", "group": "O(Si)", "length_ang": 1.704, "bond_order": 0.6, "charge": -1.04, "hydrogen_bonds_accepted": 0, "angle_from_the_leaving_atom": 177}, {"atoms": "Si3–O6", "group": "O(Si)", "length_ang": 1.654, "bond_order": 0.69, "charge": -1.01, "hydrogen_bonds_accepted": 0, "angle_from_the_leaving_atom": 86}, {"atoms": "Si3–O9", "group": "OH", "length_ang": 1.679, "bond_order": 0.69, "charge": -0.87, "hydrogen_bonds_accepted": 1, "angle_from_the_leaving_atom": 86}], "other_changing_bonds": [{"atoms": "F8–H26", "length_ang": 1.515, "bond_order": 0.15}, {"atoms": "O11–H29", "length_ang": 1.144, "bond_order": 0.48}, {"atoms": "O12–H29", "length_ang": 1.284, "bond_order": 0.35}]}, {"point": "the products' complex", "molecules": "Si₄H₁₀O₄ + HF + 3 H₂O", "free_energy_at_25_C_kJ_per_mol": {"ωB97M-V": 35.7, "PBE0-D3(BJ)": 26.8, "r²SCAN-D4": 27.7, "LC-ωPBE-D3(BJ)": 30.5, "CCSD(T)": 44.1, "ωB97M-V in C-PCM": 40.0}, "energy_without_thermal_terms_by_ωB97M-V_kJ_per_mol": -15.2, "centre": "Si3", "centre's_charge": 1.94, "centre's_neighbours": [{"atoms": "Si3–F8", "group": "FH, which leaves", "length_ang": 4.803, "bond_order": 0, "charge": -0.58, "hydrogen_bonds_accepted": 1}, {"atoms": "Si3–O2", "group": "O(Si)", "length_ang": 1.616, "bond_order": 0.74, "charge": -1.01, "hydrogen_bonds_accepted": 0}, {"atoms": "Si3–O4", "group": "O(Si)", "length_ang": 1.617, "bond_order": 0.74, "charge": -1.01, "hydrogen_bonds_accepted": 0}, {"atoms": "Si3–O6", "group": "O(Si)", "length_ang": 1.643, "bond_order": 0.69, "charge": -1.01, "hydrogen_bonds_accepted": 1}, {"atoms": "Si3–O10", "group": "OH", "length_ang": 1.622, "bond_order": 0.78, "charge": -0.91, "hydrogen_bonds_accepted": 1}]}], "barrier": {"at_25_C_kJ_per_mol": {"ωB97M-V": 66.2, "PBE0-D3(BJ)": 65.5, "r²SCAN-D4": 54.8, "LC-ωPBE-D3(BJ)": 64.5, "CCSD(T)": 85.2, "ωB97M-V in C-PCM": 85.1}, "range_over_the_methods_kJ_per_mol": 30.4, "that_range_as_percent_of_ωB97M-V's_barrier": 46, "by_ωB97M-V_it_runs": "from the separate reactants to saddle 4", "its_parts_by_ωB97M-V_kJ_per_mol": {"energy_in_a_vacuum": 78.2, "the_continuum": -72.4, "zero_point_energy": 4.7, "thermal_enthalpy": -6.4, "minus_T_times_entropy": 62.1}, "the_same_rise_by_the_structures'_B3LYP-D4_kJ_per_mol": 76.1}, "rates": [{"celsius": 25, "barrier_by_ωB97M-V_kJ_per_mol": 66.2, "log10_of_the_rate_per_second_in_pure_water": {"ωB97M-V": 1.2, "PBE0-D3(BJ)": 1.3, "r²SCAN-D4": 3.2, "LC-ωPBE-D3(BJ)": 1.5, "CCSD(T)": -2.1, "ωB97M-V in C-PCM": -2.1}}, {"celsius": 80, "barrier_by_ωB97M-V_kJ_per_mol": 77.4, "log10_of_the_rate_per_second_in_pure_water": {"ωB97M-V": 1.4, "PBE0-D3(BJ)": 1.5, "r²SCAN-D4": 3.1, "LC-ωPBE-D3(BJ)": 1.7, "CCSD(T)": -1.4, "ωB97M-V in C-PCM": -1.4}}, {"celsius": 160, "barrier_by_ωB97M-V_kJ_per_mol": 93.7, "log10_of_the_rate_per_second_in_pure_water": {"ωB97M-V": 1.7, "PBE0-D3(BJ)": 1.7, "r²SCAN-D4": 3.0, "LC-ωPBE-D3(BJ)": 1.9, "CCSD(T)": -0.6, "ωB97M-V in C-PCM": -0.6}}], "net_reaction": {"about": "That bond's reaction with the neutral reagent, between separate molecules in the continuum with no explicit water, each at 1 mol/L but for water, which is pure. Against eight measured equilibria, ωB97M-V's net reactions are 28 kJ/mol (109%) too favourable for the four in which HF replaces a borate's OH, and 6 (47%) off on average for the rest. Against the NBS tables (Wagman et al., J. Phys. Chem. Ref. Data 11, Suppl. 2, 1982), ωB97M-V in SMD hydrates a lone HF 14 kJ/mol (43%) too weakly, and a water 4 kJ/mol (16%) too strongly, which by itself makes the side with HF too high.", "smiles": "F[Si](O[SiH3])(O[SiH3])O[SiH3] + O >> F + O[Si](O[SiH3])(O[SiH3])O[SiH3]", "free_energy_at_25_C_kJ_per_mol": {"ωB97M-V": 32.2, "PBE0-D3(BJ)": 30.5, "r²SCAN-D4": 34.5, "LC-ωPBE-D3(BJ)": 30.3, "CCSD(T)": 33.7, "ωB97M-V in C-PCM": 30.3}, "energy_without_thermal_terms_by_ωB97M-V_kJ_per_mol": 39.8}, "other_saddles_or_held_points": {"about": "These are the structures' own B3LYP-D4 energies, with no thermal terms, above the reactants' complex. None is on the paths above.", "list": [{"between": ["intermediate 3", "intermediate 1"], "is_a_saddle": true, "energy_kJ_per_mol": 44.1, "changing_bonds_ang": ["O–H 1.02", "O–H 1.26", "O–H 1.16", "O–H 1.57"]}, {"between": ["the products' complex", "intermediate 1"], "is_a_saddle": true, "energy_kJ_per_mol": 61.1, "changing_bonds_ang": ["Si–F 2.07", "F–H 1.46", "O–H 1.03"]}]}, "starts_in_the_search": 9056, "series": ["Si–F, with OH or OSiH₃ on the centre, in which what changes is the number of OSiH₃ groups on the centre", "Si(OSiH₃)₃–F with each etchant"], "structures_ang": {"the separate cluster": ["F -1.086 2.367 -0.563", "Si -0.433 0.937 -0.238", "O 0.934 1.213 0.558", "Si 2.558 0.988 0.772", "O -1.490 0.125 0.658", "Si -1.911 -0.629 2.069", "O -0.168 0.209 -1.644", "Si -0.313 -1.086 -2.662", "H 3.202 2.317 0.859", "H 2.765 0.236 2.030", "H 3.104 0.226 -0.376", "H -2.403 -1.984 1.737", "H -2.980 0.158 2.723", "H -0.724 -0.715 2.952", "H 1.004 -1.755 -2.765", "H -0.735 -0.583 -3.988", "H -1.322 -2.026 -2.122"], "the reactants' complex": ["Si -2.464 1.204 0.512", "O -1.520 -0.120 0.799", "Si -0.574 -0.983 1.772", "O -0.087 -2.340 1.063", "Si 1.165 -3.247 0.477", "O 0.625 -0.130 2.416", "Si 1.905 0.907 2.304", "F -1.489 -1.443 3.015", "O 1.305 -0.143 -0.680", "O -1.170 1.470 -3.198", "O 0.758 2.414 -1.482", "O -0.752 -1.072 -2.237", "H -3.132 1.010 -0.792", "H -1.615 2.417 0.480", "H -3.474 1.328 1.590", "H 2.457 -2.644 0.877", "H 1.042 -4.604 1.056", "H 1.066 -3.322 -0.996", "H 1.556 2.065 1.453", "H 2.186 1.375 3.682", "H 3.093 0.203 1.775", "H 1.177 0.807 -0.926", "H 2.210 -0.353 -0.953", "H -2.074 1.757 -2.999", "H -1.124 0.532 -2.883", "H 0.014 2.182 -2.093", "H 0.345 2.903 -0.755", "H 0.014 -0.825 -1.662", "H -1.442 -1.347 -1.615"], "saddle 1": ["Si 2.491 -0.648 -1.248", "O 1.386 -0.092 -0.157", "Si 0.241 -0.577 0.879", "O 0.525 -0.414 2.467", "Si 0.774 -1.333 3.817", "O -1.306 -0.473 0.366", "Si -2.684 0.380 0.735", "F 0.420 -2.213 0.731", "O -0.290 0.872 -3.270", "O 0.176 2.754 -1.354", "O -1.338 -1.488 -2.311", "O -0.064 1.707 1.101", "H 3.618 -1.290 -0.531", "H 1.865 -1.629 -2.164", "H 2.984 0.517 -2.015", "H 2.036 -2.099 3.684", "H 0.865 -0.406 4.966", "H -0.359 -2.269 4.009", "H -2.756 1.620 -0.067", "H -3.815 -0.504 0.372", "H -2.730 0.685 2.182", "H 0.487 0.668 -3.812", "H -0.630 -0.004 -2.960", "H -0.473 3.451 -1.534", "H 0.006 2.058 -2.040", "H -0.706 -2.221 -2.372", "H -1.389 -1.283 -1.357", "H 0.043 2.145 0.212", "H 0.622 2.088 1.670"], "intermediate 1": ["Si -2.642 0.056 -0.453", "O -1.011 -0.237 -0.299", "Si 0.187 0.746 0.323", "O 0.637 0.535 1.896", "Si 0.144 1.142 3.348", "O 0.968 1.772 -0.707", "Si 0.728 3.326 -1.205", "F -0.970 1.956 0.749", "O -0.419 -2.828 -1.253", "O 1.481 -0.517 -0.108", "O 1.476 -1.333 -2.609", "O 1.234 -2.913 0.951", "H -3.195 -1.148 -1.117", "H -3.287 0.222 0.869", "H -2.897 1.241 -1.303", "H 0.373 2.605 3.420", "H 0.956 0.470 4.390", "H -1.291 0.852 3.586", "H -0.591 3.478 -1.864", "H 0.826 4.272 -0.068", "H 1.799 3.630 -2.184", "H -1.222 -3.297 -1.526", "H -0.717 -1.949 -0.930", "H 1.427 -1.392 0.389", "H 1.563 -0.756 -1.083", "H 2.284 -1.793 -2.885", "H 0.831 -2.043 -2.391", "H 0.569 -3.160 0.270", "H 0.758 -2.937 1.796"], "saddle 2": ["Si 0.732 -1.901 2.473", "O 0.956 -1.019 1.102", "Si -0.087 -0.452 -0.070", "O -0.429 -1.378 -1.419", "Si -1.562 -2.504 -1.807", "O 1.257 0.301 -0.942", "Si 1.644 0.091 -2.529", "F -1.434 -1.205 0.765", "O -0.808 1.051 0.152", "O 2.588 2.058 0.373", "O 0.499 3.186 0.774", "O -3.133 1.305 1.578", "H 0.181 -3.248 2.180", "H -0.154 -1.209 3.441", "H 2.069 -2.066 3.095", "H -1.475 -3.695 -0.927", "H -2.936 -1.946 -1.742", "H -1.286 -2.923 -3.203", "H 2.785 1.009 -2.791", "H 2.094 -1.288 -2.838", "H 0.540 0.465 -3.446", "H 2.165 1.276 -0.135", "H -1.661 1.050 0.651", "H 2.962 1.700 1.196", "H 1.602 2.710 0.620", "H 0.360 3.897 0.125", "H -0.094 2.403 0.497", "H -3.597 0.463 1.706", "H -3.776 1.868 1.118"], "intermediate 2": ["Si 1.152 -2.510 1.892", "O -0.298 -1.752 1.712", "Si -1.096 -0.760 0.676", "O -1.343 -1.275 -0.873", "Si -2.529 -2.045 -1.725", "O 0.605 -0.148 -0.029", "Si 1.066 -0.266 -1.652", "F -2.625 -1.232 1.212", "O -1.324 0.833 1.104", "O 1.650 3.661 0.152", "O -0.873 2.965 -0.597", "O 2.066 1.327 1.400", "H 0.961 -3.597 2.880", "H 2.179 -1.567 2.394", "H 1.603 -3.087 0.602", "H -2.020 -2.210 -3.105", "H -2.815 -3.375 -1.136", "H -3.769 -1.233 -1.745", "H 2.396 0.384 -1.689", "H 1.189 -1.681 -2.049", "H 0.132 0.472 -2.525", "H 1.965 2.235 0.997", "H -2.162 0.999 1.562", "H 2.226 3.733 -0.625", "H 0.749 3.455 -0.208", "H -0.963 2.637 -1.504", "H -1.043 2.182 -0.022", "H 1.192 0.453 0.592", "H 1.731 1.399 2.307"], "saddle 3": ["Si 1.112 -2.494 1.866", "O -0.352 -1.768 1.687", "Si -1.078 -0.719 0.634", "O -1.395 -1.236 -0.913", "Si -2.646 -1.959 -1.703", "O 0.562 -0.158 -0.002", "Si 1.063 -0.285 -1.592", "F -2.636 -1.173 1.174", "O -1.338 0.871 1.099", "O 1.632 3.566 0.299", "O -0.853 2.990 -0.578", "O 1.834 1.281 1.463", "H 0.946 -3.576 2.865", "H 2.134 -1.538 2.358", "H 1.575 -3.081 0.584", "H -2.210 -2.157 -3.105", "H -2.968 -3.275 -1.101", "H -3.856 -1.100 -1.685", "H 2.417 0.323 -1.600", "H 1.171 -1.694 -2.023", "H 0.197 0.483 -2.512", "H 2.756 0.979 1.520", "H -2.190 1.009 1.540", "H 2.250 3.658 -0.443", "H 0.737 3.422 -0.113", "H -0.890 2.656 -1.487", "H -1.042 2.205 -0.008", "H 1.231 0.564 0.753", "H 1.837 2.207 1.025"], "intermediate 3": ["Si 1.621 -0.581 2.110", "O 0.835 -0.658 0.655", "Si 0.228 0.728 -0.257", "O 1.039 1.749 0.782", "Si 1.247 3.371 0.954", "O -1.373 0.348 0.093", "Si -2.725 1.304 -0.054", "F -0.320 2.118 -1.177", "O -2.184 -2.335 0.102", "O 0.968 -2.434 -2.601", "O 0.280 -2.972 -0.200", "O 0.922 0.113 -1.660", "H 1.788 -1.995 2.535", "H 2.968 0.027 2.005", "H 0.829 0.123 3.146", "H 1.922 3.959 -0.229", "H 2.110 3.566 2.145", "H -0.044 4.064 1.178", "H -3.815 0.553 0.615", "H -3.102 1.519 -1.470", "H -2.542 2.603 0.630", "H 1.036 -1.479 -2.343", "H -1.941 -1.380 0.132", "H 0.569 -2.046 0.176", "H 1.868 -2.709 -2.836", "H 0.546 -2.916 -1.189", "H -0.738 -2.900 -0.151", "H 0.775 0.688 -2.425", "H -2.769 -2.426 -0.668"], "saddle 4": ["Si -0.548 1.104 -2.152", "O 0.278 0.087 -1.164", "Si -0.028 -1.101 -0.045", "O 1.459 -1.897 -0.288", "Si 2.740 -1.586 -1.249", "O -0.973 -2.383 -0.494", "Si -2.585 -2.712 -0.539", "F -1.661 -0.180 0.302", "O 0.308 -0.847 1.580", "O 2.264 1.054 1.887", "O -1.679 2.059 1.473", "O 0.565 2.952 1.235", "H -1.076 2.279 -1.418", "H 0.403 1.579 -3.186", "H -1.674 0.402 -2.816", "H 3.380 -0.282 -0.923", "H 2.383 -1.581 -2.693", "H 3.744 -2.658 -1.028", "H -3.205 -2.622 0.806", "H -2.714 -4.109 -1.022", "H -3.307 -1.822 -1.480", "H 2.941 0.919 1.205", "H -0.414 -0.450 2.088", "H 0.703 3.714 1.820", "H 1.655 0.279 1.805", "H -1.712 1.160 1.007", "H -1.885 1.904 2.411", "H 1.258 2.261 1.488", "H -0.618 2.478 1.391"], "the products' complex": ["Si 0.120 -3.200 -0.665", "O 0.280 -1.640 -1.176", "Si 0.105 -0.062 -0.873", "O -0.394 0.698 -2.211", "Si -0.879 0.649 -3.787", "O -1.039 0.158 0.285", "Si -2.638 0.623 0.347", "F 0.695 2.107 3.371", "O 2.533 -1.045 1.797", "O 1.530 0.497 -0.337", "O 0.204 -0.183 2.853", "O 1.619 2.826 0.893", "H 1.298 -3.571 0.155", "H -1.114 -3.333 0.146", "H 0.042 -4.065 -1.862", "H -0.928 -0.758 -4.250", "H -2.224 1.261 -3.881", "H 0.084 1.419 -4.605", "H -3.425 -0.190 -0.609", "H -2.751 2.058 0.001", "H -3.094 0.387 1.733", "H 1.067 -0.591 2.568", "H 2.561 -1.984 1.557", "H 1.564 1.402 0.098", "H 2.339 -0.572 0.958", "H -0.322 -0.142 2.027", "H 0.478 1.111 3.167", "H 1.271 2.665 1.798", "H 1.016 3.476 0.501"]}, "run_times": ["search by a learned potential (OrbMol-v2) plus a model of solvation (29 atoms): 1,028 s on 32 vCPUs (AMD EPYC).", "convergence of saddles, with the descents to their ends, by B3LYP-D4 in C-PCM water, in PySCF, 6 runs (29 atoms): 433 to 1,390 s each on 16 vCPUs (AMD EPYC).", "relaxation of the lowest candidates by B3LYP-D4 in C-PCM water, in PySCF, 6 runs (29 atoms): 54 to 998 s each on 16 vCPUs (AMD EPYC).", "vibrations by B3LYP-D4 in C-PCM water, in PySCF, 9 runs (29 atoms): 524 to 790 s each on 32 vCPUs (AMD EPYC, Intel Xeon).", "search by a learned potential (OrbMol-v2) plus a model of solvation, 3 runs (12 to 18 atoms): 192 to 287 s each on 16 vCPUs (AMD EPYC).", "relaxation of the lowest candidates by B3LYP-D4 in C-PCM water, in PySCF, 2 runs (17 to 18 atoms): 213 to 395 s each on 8 vCPUs (AMD EPYC).", "vibrations by B3LYP-D4 in C-PCM water, in PySCF, 2 runs (17 to 18 atoms): 227 to 315 s each on 16 vCPUs (AMD EPYC).", "relaxation of the lowest candidates by B3LYP-D4 in C-PCM water, in PySCF, 3 runs (2 to 12 atoms): 12 to 133 s each on 4 vCPUs (AMD EPYC).", "vibrations by B3LYP-D4 in C-PCM water, in PySCF, 3 runs (2 to 12 atoms): 7 to 235 s each on 4 vCPUs (AMD EPYC, Intel Xeon).", "search by a learned potential (OrbMol-v2) plus a model of solvation, 2 runs (2 to 3 atoms): 10 to 11 s each on 4 vCPUs (AMD EPYC).", "def2-TZVPD single points in PySCF, in four functionals in SMD water, and in ωB97M-V also in C-PCM and a vacuum, 9 runs (29 atoms): 578 to 694 s each on 8 vCPUs (AMD EPYC).", "def2-TZVPD single points in PySCF, in four functionals in SMD water, and in ωB97M-V also in C-PCM and a vacuum, 5 runs (2 to 18 atoms): 11 to 286 s each on 4 vCPUs (AMD EPYC)."]}